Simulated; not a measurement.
{"material": "amorphous Y₀.₆Hf₀.₄O₁.₇ on monolayer MoS₂", "family": "amorphous insulators on monolayer channels", "design": {"channel": "MoS2", "host": "Y", "guest": "Hf", "share": 0.4, "nitrogen": 0}, "what": "one cell of amorphous Y₀.₆Hf₀.₄O₁.₇", "formula": "Hf15Y22O63", "method": "Quenched from the melt with the learned potential PET-MAD, which also gave the vibrations, and relaxed with its cell in r²SCAN (our DFT code). The gap with vibrations is from one snapshot, so its difference from the gap at rest is noisy. A gap is at Γ. It passes over one filled level for every 20 anions, and up to as many empty ones that are spread over fewer than ten atoms. The optical permittivity is from r²SCAN in VASP.", "check_against_measurements": {"summary": "This method failed its check, against 20 barriers for holes by photoemission on MoS₂ and WS₂ of one or more layers. A change of insulator was 1.31 eV off (root mean square), where 0.5 was allowed and predicting no change gives 1.28. The values were 1.0 eV off, and the worst, one each of TiO₂ and ZnO, 2.5 eV. Three changes of channel on silica were 0.95 eV off, against 0.57. Six conduction edges by internal photoemission were from 0.4 eV too low to 1.4 eV too high. These figures are from before hydrogen was tethered to the anions in the melt. The channel's gap, which the barrier for electrons subtracts, is unchecked, as are the density, the permittivity and the bonds.", "properties": {}}, "caveats": ["By our own rule, a cell is partly crystallised if its cations' strongest Bragg peak is over half a perfect crystal's. Glassy ones have 0.15 to 0.4 of it, and some lie between.", "The hybrid's gaps of these glasses can miss those of real films by about 2 eV either way. Silica's is 9.9 eV against a measured 8.9 (Afanas'ev and Stesmans, 2000)."], "quench_ps": 14.1, "partly_crystallised": false, "density_g_cm3": 6.724, "optical_permittivity_zz": 3.901, "gap_ev": {"r2scan": 4.46, "hse06": 5.488, "dielectric_dependent_pbe0": 6.291, "dielectric_dependent_pbe0_with_vibrations": 5.897}, "cations": {"Hf": {"anions_around": 5.867, "median_bond_angstrom": 2.066}, "Y": {"anions_around": 6.636, "median_bond_angstrom": 2.316}}, "largest_force_left_ev_angstrom": 0.016, "structure_from_learned_potential": {"lattice_angstrom": [[11.204, 0.0, 0.0], [0.0, 11.204, 0.0], [0.0, 0.0, 11.204]], "sites_fractional": [["O", 0.6722, 0.4659, 0.4812], ["Y", 0.4711, 0.0448, 0.668], ["O", 0.0188, 0.5701, 0.5551], ["O", 0.8833, 0.362, 0.0295], ["Y", 0.2248, 0.2479, 0.0346], ["Y", 0.7019, 0.8847, 0.9191], ["O", 0.2699, 0.0678, 0.0904], ["Y", 0.2044, 0.5375, 0.9627], ["O", 0.707, 0.7249, 0.3194], ["O", 0.5264, 0.0321, 0.2283], ["Hf", 0.2493, 0.8012, 0.7625], ["O", 0.4167, 0.7963, 0.1523], ["O", 0.537, 0.0535, 0.4866], ["O", 0.5579, 0.808, 0.5275], ["O", 0.3082, 0.4444, 0.4467], ["Hf", 0.2285, 0.4234, 0.2871], ["Hf", 0.9192, 0.9422, 0.4515], ["Y", 0.868, 0.7836, 0.1973], ["O", 0.9442, 0.7071, 0.9956], ["Y", 0.7077, 0.4654, 0.6723], ["O", 0.3536, 0.4032, 0.963], ["O", 0.0814, 0.3399, 0.3368], ["Y", 0.9822, 0.9743, 0.7529], ["Hf", 0.3793, 0.9379, 0.05], ["O", 0.7659, 0.181, 0.4473], ["O", 0.8733, 0.1519, 0.8093], ["O", 0.3611, 0.1407, 0.8228], ["O", 0.5645, 0.4434, 0.7968], ["O", 0.7807, 0.6476, 0.607], ["Y", 0.964, 0.3449, 0.7864], ["Y", 0.2091, 0.4756, 0.6314], ["O", 0.0915, 0.5084, 0.801], ["Hf", 0.9665, 0.3897, 0.188], ["O", 0.9426, 0.7509, 0.3843], ["O", 0.2301, 0.6792, 0.6087], ["O", 0.2698, 0.8764, 0.9261], ["O", 0.6087, 0.7382, 0.8063], ["O", 0.5326, 0.9792, 0.9813], ["O", 0.3493, 0.5378, 0.1833], ["Y", 0.8186, 0.5857, 0.4079], ["Y", 0.7466, 0.1333, 0.6457], ["Hf", 0.6906, 0.8031, 0.6536], ["Hf", 0.2184, 0.19, 0.7204], ["O", 0.3111, 0.1376, 0.5652], ["O", 0.2532, 0.7934, 0.403], ["O", 0.4632, 0.5804, 0.5883], ["Y", 0.4137, 0.1482, 0.3699], ["O", 0.3342, 0.2918, 0.2174], ["Y", 0.8022, 0.5587, 0.0087], ["Y", 0.498, 0.6001, 0.8702], ["O", 0.1318, 0.4272, 0.115], ["O", 0.005, 0.9791, 0.9517], ["O", 0.1669, 0.0138, 0.7122], ["O", 0.0802, 0.7871, 0.8069], ["O", 0.5258, 0.2384, 0.9932], ["O", 0.8384, 0.3259, 0.6344], ["O", 0.9292, 0.0716, 0.5903], ["Y", 0.9481, 0.6532, 0.7356], ["Hf", 0.0781, 0.8209, 0.999], ["O", 0.1127, 0.2349, 0.8737], ["O", 0.8223, 0.9491, 0.2992], ["O", 0.1531, 0.597, 0.3196], ["Hf", 0.6883, 0.3126, 0.3638], ["O", 0.6442, 0.9689, 0.7356], ["O", 0.5841, 0.485, 0.2737], ["Y", 0.5743, 0.6678, 0.1932], ["O", 0.3519, 0.8785, 0.6334], ["Hf", 0.2837, 0.696, 0.2357], ["Y", 0.9636, 0.2492, 0.4804], ["O", 0.5747, 0.215, 0.7101], ["O", 0.7587, 0.0439, 0.0381], ["O", 0.8385, 0.5122, 0.8181], ["O", 0.042, 0.0669, 0.4001], ["O", 0.1962, 0.6992, 0.0763], ["Y", 0.4923, 0.3911, 0.122], ["O", 0.8568, 0.3822, 0.343], ["O", 0.2718, 0.0283, 0.3362], ["Hf", 0.4642, 0.2947, 0.826], ["O", 0.8863, 0.5588, 0.1929], ["Y", 0.1193, 0.0453, 0.2238], ["O", 0.4378, 0.6589, 0.3592], ["O", 0.0944, 0.3024, 0.6306], ["O", 0.6466, 0.2579, 0.1982], ["O", 0.3212, 0.3494, 0.7233], ["O", 0.0502, 0.872, 0.1705], ["Y", 0.9168, 0.1484, 0.9952], ["Hf", 0.3969, 0.7325, 0.5211], ["Y", 0.206, 0.9806, 0.5094], ["Hf", 0.4887, 0.487, 0.434], ["O", 0.8392, 0.8283, 0.7698], ["Hf", 0.0976, 0.7, 0.4637], ["O", 0.714, 0.7533, 0.0688], ["O", 0.3151, 0.6527, 0.8372], ["O", 0.0501, 0.855, 0.5562], ["O", 0.044, 0.2043, 0.1353], ["O", 0.515, 0.3087, 0.4216], ["Hf", 0.6085, 0.1145, 0.0941], ["O", 0.5935, 0.5441, 0.0337], ["Y", 0.6386, 0.9281, 0.3794], ["O", 0.7637, 0.9201, 0.5336]]}, "structure_after_r2scan": {"lattice_angstrom": [[11.295, 0.401, -0.2], [0.401, 11.092, -0.141], [-0.2, -0.141, 11.139]], "sites_fractional": [["O", 0.6777, 0.4773, 0.4768], ["Y", 0.4689, 0.0386, 0.6824], ["O", 0.0266, 0.5817, 0.5534], ["O", 0.8772, 0.3608, 0.0275], ["Y", 0.2304, 0.2322, 0.0365], ["Y", 0.7186, 0.8693, 0.9158], ["O", 0.2676, 0.0379, 0.0774], ["Y", 0.2103, 0.5276, 0.9621], ["O", 0.7036, 0.7235, 0.323], ["O", 0.5234, 0.0091, 0.1993], ["Hf", 0.2595, 0.7889, 0.7661], ["O", 0.4127, 0.7861, 0.157], ["O", 0.5237, 0.0595, 0.4919], ["O", 0.5547, 0.8131, 0.5229], ["O", 0.3183, 0.4271, 0.4454], ["Hf", 0.2277, 0.4272, 0.2834], ["Hf", 0.9076, 0.9574, 0.4441], ["Y", 0.8498, 0.7843, 0.1996], ["O", 0.9068, 0.7334, 0.9911], ["Y", 0.6914, 0.4968, 0.6755], ["O", 0.347, 0.3777, 0.9714], ["O", 0.0882, 0.3489, 0.3392], ["Y", 0.989, 0.9783, 0.7492], ["Hf", 0.4109, 0.9306, 0.054], ["O", 0.7773, 0.1746, 0.4414], ["O", 0.8714, 0.1567, 0.8083], ["O", 0.3615, 0.1461, 0.8374], ["O", 0.5539, 0.4544, 0.8024], ["O", 0.7913, 0.6512, 0.6012], ["Y", 0.9544, 0.3478, 0.7874], ["Y", 0.2038, 0.482, 0.6402], ["O", 0.0855, 0.5094, 0.8045], ["Hf", 0.9701, 0.3866, 0.1865], ["O", 0.9364, 0.7601, 0.3848], ["O", 0.2384, 0.6803, 0.5997], ["O", 0.373, 0.8312, 0.8994], ["O", 0.6359, 0.7138, 0.7908], ["O", 0.5509, 0.9775, 0.9688], ["O", 0.3373, 0.5353, 0.1727], ["Y", 0.8268, 0.5859, 0.4129], ["Y", 0.7423, 0.1455, 0.6419], ["Hf", 0.6967, 0.8118, 0.6438], ["Hf", 0.2155, 0.1942, 0.7341], ["O", 0.3033, 0.1405, 0.5785], ["O", 0.246, 0.805, 0.3986], ["O", 0.4799, 0.5873, 0.5881], ["Y", 0.3897, 0.1837, 0.4103], ["O", 0.3381, 0.2876, 0.2186], ["Y", 0.7866, 0.5551, 0.0071], ["Y", 0.4985, 0.6293, 0.8799], ["O", 0.1272, 0.4252, 0.1125], ["O", 0.0211, 0.9872, 0.9531], ["O", 0.1696, 0.0181, 0.7196], ["O", 0.0934, 0.7861, 0.8191], ["O", 0.5494, 0.2354, 0.9866], ["O", 0.8225, 0.3349, 0.6359], ["O", 0.9307, 0.0809, 0.5903], ["Y", 0.9484, 0.6551, 0.7383], ["Hf", 0.0519, 0.8193, 0.0052], ["O", 0.1093, 0.2409, 0.8801], ["O", 0.7977, 0.9544, 0.2947], ["O", 0.1554, 0.605, 0.3168], ["Hf", 0.6951, 0.3129, 0.3611], ["O", 0.6445, 0.9618, 0.7408], ["O", 0.5766, 0.4716, 0.2747], ["Y", 0.5699, 0.6576, 0.2011], ["O", 0.3494, 0.8764, 0.6374], ["Hf", 0.2765, 0.6996, 0.2296], ["Y", 0.9646, 0.2513, 0.4816], ["O", 0.5648, 0.2073, 0.7122], ["O", 0.7758, 0.0275, 0.0361], ["O", 0.8366, 0.5213, 0.8189], ["O", 0.0339, 0.0682, 0.3915], ["O", 0.193, 0.7072, 0.0605], ["Y", 0.4905, 0.3794, 0.1208], ["O", 0.8597, 0.3787, 0.339], ["O", 0.2714, 0.0497, 0.3465], ["Hf", 0.466, 0.3025, 0.8282], ["O", 0.8836, 0.5612, 0.1891], ["Y", 0.1262, 0.0379, 0.2216], ["O", 0.4274, 0.6515, 0.3566], ["O", 0.0865, 0.3064, 0.6352], ["O", 0.6462, 0.2415, 0.204], ["O", 0.316, 0.3485, 0.7258], ["O", 0.0383, 0.8676, 0.1792], ["Y", 0.9117, 0.151, 0.9962], ["Hf", 0.3983, 0.7374, 0.5183], ["Y", 0.201, 0.9873, 0.5121], ["Hf", 0.4917, 0.4839, 0.4368], ["O", 0.8507, 0.8363, 0.7596], ["Hf", 0.0974, 0.7105, 0.4626], ["O", 0.6892, 0.7444, 0.0692], ["O", 0.3103, 0.618, 0.8192], ["O", 0.0485, 0.8679, 0.555], ["O", 0.0452, 0.202, 0.1384], ["O", 0.537, 0.3053, 0.4399], ["Hf", 0.6214, 0.1005, 0.0886], ["O", 0.5848, 0.5354, 0.0381], ["Y", 0.6218, 0.9345, 0.3758], ["O", 0.7589, 0.9325, 0.5312]]}, "run_times": ["r²SCAN and HSE06 on the channel in our DFT code, 2 runs (3 to 12 atoms): 8 to 30 s each on 16 vCPUs (AMD EPYC, Intel Xeon).", "melt, quench and vibrations of the glass with PET-MAD, 6 runs (100 atoms): 817 to 2,435 s each on 4 vCPUs (AMD EPYC, Intel Xeon).", "r²SCAN relaxation of the glass in our DFT code, 6 runs (100 atoms): 162 to 617 s each on 16 vCPUs (AMD EPYC, Intel Xeon).", "levels of the glass in our DFT code, once with HSE06 and twice with dielectric-dependent PBE0, 6 runs (100 atoms): 438 to 1,400 s each on 16 vCPUs (AMD EPYC, Intel Xeon).", "melt and quench of the film with PET-MAD, 16 runs (120 atoms): 1,309 to 3,450 s each on 4 vCPUs (AMD EPYC).", "relaxation of the sheet on the film with PET-MAD and D3, 16 runs (156 atoms): 370 to 601 s each on 4 vCPUs (AMD EPYC).", "r²SCAN+rVV10 relaxation of the stack in our DFT code, 16 runs (156 atoms): 68 to 135 s each on 16 vCPUs (AMD EPYC, Intel Xeon)."]}